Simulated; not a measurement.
{"formula": "BaScO(AsO4)", "space_group": "C2/c", "property": "band gap", "method": {"name": "HSE06, without phonons or spin–orbit coupling, but for the values that name the coupling", "program": "dft"}, "notes": ["Coordinates of k are in the reciprocal axes of the conventional cell."], "structure": {"cell": {"a": 7.164, "b": 9.616, "c": 7.427, "beta": 112.84}, "sites": [["Ba", "4e", 0, 0.33, 0.25], ["Sc", "4a", 0, 0, 0], ["As", "4e", 0, 0.6878, 0.25], ["O", "4e", 0, 0.0683, 0.25], ["O", "8f", 0.0953, 0.2106, 0.6187], ["O", "8f", 0.1783, 0.4164, 0.9112]], "relaxed_in": "r²SCAN", "starting_structure": "a calculated one from the Alexandria database"}, "values": {"band_gap_eV": 4.79, "gap_type": "indirect, but nearly direct", "valence_top_at": "zone-boundary point k = (0.5, 0.5, 0)", "conduction_bottom_at": "Γ", "least_direct_gap_eV": 4.82, "least_direct_gap_at": "Γ", "band_gap_with_spin_orbit_eV": 4.79}, "ground_state": {"method": "r²SCAN", "program": "dft", "energy_above_hull_meV_per_atom": 62, "band_gap_eV": 3.62, "magnetic_order": "none"}, "notes_on_the_results": {"notes": ["Spin–orbit coupling doesn't change the gap in r²SCAN on this structure, and so is taken not to change HSE06's."], "on_the_method": {"known_error": "In our tests on crystals other than halides to which it gave 4 to 6 eV, HSE06 missed 14 measured band gaps by 0.4 eV on average, nearly always too narrow, and 28 edges of absorption by as much, either way."}}, "run_times": {"this_property": ["HSE06 single point with band energies (16 atoms, 24 k-points, bands at 2 k-points): 21 s on 16 vCPUs (AMD EPYC).", "r²SCAN+SOC single point with band energies (16 atoms, 45 k-points, with a search for the band edges over many further k-points): 25 s on 16 vCPUs (AMD EPYC).", "Together these used 12 vCPU-minutes.", "Of these, the runs added for a study of the band edges with spin–orbit coupling (methods run: r²SCAN+SOC) used 6.7 vCPU-minutes.", "A calculation may also rest on runs that weren't added for it."]}}